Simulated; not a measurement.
{"formula": "Rb2OsBr4Cl2", "space_group": "C2/m", "property": "a calculation that gave no result", "of": {"calculation": "magnetocrystalline anisotropy", "settings": {"functional": "r2SCAN", "self-consistent": false}}, "method": {"name": "magnetocrystalline anisotropy, for the crystal as relaxed in r²SCAN+rVV10", "program": "dft"}, "notes": ["The remaining notes are on the crystal's structure and ground state.", "Without a U, the gap in r²SCAN+rVV10 of a compound with moments on an open d shell can be several times too narrow.", "The magnetic orders were compared without spin–orbit coupling, which is strong on Os, and can change which is lowest.", "r²SCAN+rVV10 can choose the wrong magnetic order, or give one to a crystal that really has none."], "caution": "The crystal's structure or ground state is in some doubt; see the notes after the results.", "structure": {"cell": {"a": 12.26, "b": 7.265, "c": 6.121, "beta": 101.01}, "sites": [["Rb", "4i", 0.3522, 0, 0.2248], ["Os", "2a", 0, 0, 0], ["Br", "8j", 0.1049, 0.245, 0.2455], ["Cl", "4i", 0.1356, 0, 0.7874]], "relaxed_in": "r²SCAN+rVV10", "starting_structure": "a calculated one from the Alexandria database"}, "ground_state": {"method": "r²SCAN+rVV10", "program": "dft", "energy_above_hull_meV_per_atom": 31, "magnetic_order": "antiferromagnetic"}, "notes_on_the_results": {"notes": ["The anisotropy is not settled, since second variation couldn't be solved, and self-consistent runs alone aren't made for an order of so low a symmetry. The finest k-mesh has 36 points, with a smearing of 0.05 eV.", "The remaining notes are on the crystal's structure and ground state.", "By the formula's charges, its Os has four 5d electrons, and in an octahedron spin–orbit coupling usually leaves such an ion with no moment (J = 0). So the real crystal may well have no moments on Os, and no order of them. In our tests K₂OsBr₆ and Ba₂YIrO₆ kept their moments even with the coupling, though both are really non-magnetic (Warzanowski et al., doi:10.1103/PhysRevB.108.125120, 2023; and Hammerath et al., arXiv:1707.06027, 2017)."]}, "run_times": {"this_calculation": ["r²SCAN single point with force-theorem magnetic anisotropy, stopped by an error (18 atoms, 36 k-points, spin-polarised): 31 s on 16 vCPUs (AMD EPYC).", "r²SCAN single point (18 atoms, 36 k-points, spin-polarised): 11 s on 16 vCPUs (AMD EPYC).", "pymatgen, Ewald sums of magnetic dipoles: 1 s on 4 vCPUs (AMD EPYC).", "Together these used 11 vCPU-minutes."]}}